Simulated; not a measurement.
{"formula": "Pd2AuIn2", "space_group": "P4/mbm", "property": "Bader charges", "method": {"name": "r²SCAN, with Bader's analysis of the density", "program": "our DFT code", "known_error": "In our tests on over 100 crystals, our DFT code's and VASP's mean charges of an element differed by 0.01 e in the median, and by about 0.3 e at most, in perchlorates, where our DFT code's match a calculation with all the electrons."}, "notes": ["A Bader charge is not an oxidation state: in a salt it's usually smaller, and in an alloy it also counts how the atoms share the space.", "Our own script averages the atoms' charges, and gives any maximum of the density on a bond between two like atoms of a non-metal or metalloid to those atoms.", "Electrons between the atoms, as in an electride, count as an atom's unless the density has a maximum there.", "The values leave out spin–orbit coupling."], "caution": "The crystal's structure or ground state is in some doubt; see the notes after the results.", "structure": {"cell": {"a": 7.393, "c": 3.33}, "sites": [["Pd", "4g", 0.1387, 0.6387, 0], ["Au", "2a", 0, 0, 0], ["In", "4h", 0.3389, 0.8389, 0.5]], "relaxed_in": "r²SCAN", "starting_structure": "a calculated one from the Alexandria database"}, "values": {"mean_charges_e": {"Pd": -0.55, "Au": -0.41, "In": 0.75}, "mean_basin_volumes_Å3": {"Pd": 18.0, "Au": 22.3, "In": 16.4}}, "ground_state": {"method": "r²SCAN", "program": "our DFT code", "energy_above_hull_meV_per_atom": 39, "magnetic_order": "none"}, "notes_on_the_results": {"notes": ["The remaining notes are on the crystal's structure and ground state.", "Another structure of this formula, one from Alexandria in space group Cmc2_1, lies 8 meV per atom below the crystal."]}, "run_times": {"this_property": ["Our DFT code, r²SCAN single point with Bader charges (10 atoms, 500 k-points): 49 s on 4 vCPUs (Intel Xeon)."]}}